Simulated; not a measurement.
{"formula": "Ba2NF", "space_group": "R-3m", "property": "vacancy", "of": {"defect": "Ba vacancy", "charge": 0}, "method": {"name": "r²SCAN supercell, relaxed in a fixed cell", "program": "dft", "known_error": "In 25 pure metals the vacancy's energy was 0.3 eV from the measured one on average and up to 1.1 eV off, and five vacancies other than O's in compounds with a gap were 0.2 to 1.1 eV too low; no alloy or metallic compound was checked, and of magnetic compounds only two oxides, whose O vacancies were 0.3 and 0.9 eV too high."}, "notes": ["It is in a supercell of 64 atoms that repeats every 11.4 Å.", "In the compound the chemical potential of Ba is at most its element's, and wherever it is lower, the vacancy costs less by as much.", "Only the neutral defect was calculated, though in a crystal with a gap a charged one may cost less.", "The remaining notes are on the crystal's structure and ground state.", "The gap in r²SCAN is typically 20 to 30% too narrow, by our tests."], "caution": "Some of these results are doubtful; see the notes after them.", "values": {"formation_energy_with_its_atom_put_in_its_element_eV": 2.93, "element_as": "bcc Ba (space group Im-3m)", "change_of_net_moment_muB": 0.0}, "structure": {"cell": {"a": 3.995, "c": 19.917}, "sites": [["Ba", "6c", 0, 0, 0.2578], ["N", "3a", 0, 0, 0], ["F", "3b", 0, 0, 0.5]], "relaxed_in": "r²SCAN", "starting_structure": "a calculated one from the Materials Project"}, "ground_state": {"method": "r²SCAN", "program": "dft", "energy_above_hull_meV_per_atom": 0, "magnetic_order": "none"}, "notes_on_the_results": {"notes": ["With no atom moved, it would take 5.52 eV in a run without spin, and perhaps far less with spin.", "Relaxing moves the nearest atoms: 3 N by between 0.76 Å inwards and 0.58 Å outwards; 3 F by between 0.25 Å inwards and 0.32 Å outwards. That counts only the distance from the site, and the whole move is up to 3.27 Å. The distances that shorten by 0.4 Å or more, to under 3.6 Å, are 1 Ba–N from 2.75 to 2.31 Å, 1 N–N from 3.99 to 1.36 Å, 1 Ba–N from 4.85 to 2.74 Å, 1 Ba–N from 4.85 to 2.84 Å, 1 Ba–N from 6.29 to 2.91 Å, 1 Ba–F from 4.82 to 2.77 Å and 1 more, which may include new bonds. One further Ba atom moves by 2.5 Å.", "The crystal's gap in r²SCAN is 1.20 eV, and the vacancy leaves 2.0 electrons in it, about 0.3 eV above the valence band. Its empty levels lie down to about 0.1 eV under the conduction band, and further filled levels lie up to about 0.2 eV above the valence band.", "A learned potential (PET-OMat) gave DFT its first guess. It also pushed the atoms around this vacancy to look for other minima, and the lowest that it reached in that way led DFT to the form that counts. Such a search can miss a still lower one. A further starting structure for DFT had a new bond between two of the vacancy's anions. That gave no clearly lower form. Also relaxed: the same site from its first guess, 0.68 eV higher (its largest move is N's 0.30 Å).", "The remaining notes are on the crystal's structure and ground state.", "Learned potentials relaxed some other structures of this formula and put them higher, and DFT didn't calculate them, so one may still be lower."]}, "run_times": {"this_property": ["The learned potential PET-OMat, relaxations of a supercell with a vacancy (63 atoms, 1 defect position): 39 s on 16 vCPUs (Intel Xeon).", "r²SCAN relaxation in a fixed cell, 8 runs (4 k-points): from 18 s (63 atoms, 4 steps) to 67 s (63 atoms, spin-polarised, 9 steps) on 16 vCPUs (AMD EPYC), summing to 5.4 min.", "r²SCAN single point, 12 runs (63 atoms): from 20 s (4 k-points, spin-polarised) to 56 s (3×3×3 k-mesh) on 16 vCPUs, summing to 6.4 min.", "r²SCAN single point, 2 runs: 8 s (4 atoms, 432 k-points) and 32 s (63 atoms, 4 k-points) on 4 vCPUs (AMD EPYC).", "r²SCAN single point (4 atoms, 64 k-points): 3 s on 4 vCPUs (Intel Xeon 6975P-C).", "Together these used 3.4 vCPU-hours.", "Its runs, timed or not, include those on the perfect crystal, but not any shared ones behind its element's energy."]}}